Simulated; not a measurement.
{"formula": "LaAl3", "space_group": "P6_3/mmc", "property": "electric field gradients and quadrupole couplings", "method": {"name": "r²SCAN", "program": "dft", "known_error": "In our tests on 74 crystals, 83 quadrupole couplings of various elements lay typically 10% from the measured ones, and within 25% four times in five, though small ones can be far off."}, "notes": ["The gradients are for atoms at rest. Vzz is the tensor's principal value of largest size. A coupling is the size of eQVzz/h, for the isotope's tabulated quadrupole moment Q (Stone, IAEA, INDC(NDS)-0833, 2021)."], "caution": "Some of these results are doubtful; see the notes after them.", "structure": {"cell": {"a": 6.73, "c": 4.57}, "sites": [["La", "2c", "1/3", "2/3", 0.25], ["Al", "6h", 0.8638, 0.7276, 0.25]], "relaxed_in": "r²SCAN", "starting_structure": "a calculated one from the Materials Project"}, "values": {"sites": {"La": {"Vzz_1e21_V_per_m2": -0.49, "asymmetry": 0.0, "isotope": "139La", "quadrupole_coupling_size_MHz": 2.42, "highest_NQR_line_MHz": 0.518}, "Al": {"Vzz_1e21_V_per_m2": -0.22, "asymmetry": 0.43, "Vzz_axis": "at right angles to c", "isotope": "27Al", "quadrupole_coupling_size_MHz": 0.791, "highest_NQR_line_MHz": 0.229}}}, "ground_state": {"method": "r²SCAN", "program": "dft", "energy_above_hull_meV_per_atom": 0, "magnetic_order": "none"}, "notes_on_the_results": {"notes": ["At Al, a coarser mesh of k-points changes the gradient by 7%.", "By Löwdin's projections, Al's p orbital along the axis of Vzz holds 0.73 electrons, and the two across it 0.70 each on average. These counts move charge from anions to cations, so they compare only between sites with like neighbours, and to about 0.03 electron. So small an imbalance says little about the gradient.", "At La, a coarser mesh of k-points may change the gradient by up to a quarter, or by 0.04 × 10²¹ V/m² where it is small.", "The remaining notes are on the crystal's structure and ground state.", "Learned potentials relaxed some other structures of this formula and put them higher, and DFT didn't calculate them, so one may still be lower."]}, "run_times": {"this_property": ["r²SCAN single point with electric field gradients (8 atoms, 2,592 k-points): 7 s on 16 vCPUs (AMD EPYC).", "r²SCAN single point with electric field gradients (8 atoms, 1,400 k-points): 12 s on 4 vCPUs (Intel Xeon).", "r²SCAN single point (8 atoms, 704 k-points): 10 s on 4 vCPUs (Intel Xeon).", "Together these used 3.3 vCPU-minutes."]}}